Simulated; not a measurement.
{"formula": "FeRh2Se4", "space_group": "Cm", "property": "Bader charges", "method": {"name": "r²SCAN, with Bader's analysis of the density", "program": "our DFT code", "known_error": "In our tests on over 100 crystals, our DFT code's and VASP's mean charges of an element differed by 0.01 e in the median, and by about 0.3 e at most, in perchlorates, where our DFT code's match a calculation with all the electrons."}, "notes": ["Sites are numbered by element in the order of the structure's list, and are given only where an element's atoms differ by 0.05 e or more.", "A Bader charge is not an oxidation state: in a salt it's usually smaller, and in an alloy it also counts how the atoms share the space.", "Our own script averages the atoms' charges, and gives any maximum of the density on a bond between two like atoms of a non-metal or metalloid to those atoms.", "Electrons between the atoms, as in an electride, count as an atom's unless the density has a maximum there.", "The remaining notes are on the crystal's structure and ground state.", "Without a U, r²SCAN can turn an insulating sulfide or selenide with moments into a metal, as r²SCAN did GaV₄S₈ in our tests, though most such metals had no gap in HSE06 either.", "r²SCAN can give a metal moments that are too large, or that the real one lacks, and can choose the wrong order."], "caution": "The crystal's structure or ground state is in some doubt; see the notes after the results.", "values": {"mean_charges_e": {"Fe": 0.94, "Rh": 0.29, "Se": -0.38}, "charges_of_unlike_sites_e": {"Se1": -0.3, "Se2": -0.43, "Se3": -0.37, "Se4": -0.43}, "mean_basin_volumes_Å3": {"Fe": 11.0, "Rh": 15.4, "Se": 21.6}}, "structure": {"cell": {"a": 12.651, "b": 3.647, "c": 6.238, "beta": 116.89}, "sites": [["Fe", "2a", 0, 0, 0], ["Rh", "2a", 0.253, 0, 0.3219], ["Rh", "2a", 0.528, 0, 0.6151], ["Se", "2a", 0.1533, 0, 0.8626], ["Se", "2a", 0.3759, 0, 0.764], ["Se", "2a", 0.6255, 0, 0.3388], ["Se", "2a", 0.8975, 0, 0.3013]], "relaxed_in": "r²SCAN", "starting_structure": "a calculated one from the Alexandria database"}, "ground_state": {"method": "r²SCAN", "program": "our DFT code", "energy_above_hull_meV_per_atom": 45, "magnetic_order": "antiferromagnetic"}, "notes_on_the_results": {"notes": ["The remaining notes are on the crystal's structure and ground state.", "In its magnetic order, a distortion shifts atoms by up to 0.02 Å, which is averaged out in the structure that is given."]}, "run_times": {"this_property": ["Our DFT code, r²SCAN single point with Bader charges (14 atoms, 384 k-points, spin-polarised): 8.0 min on 16 vCPUs (Intel Xeon)."]}}